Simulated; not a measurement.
{"formula": "Cu6AuSi", "space_group": "P-6m2", "property": "Bader charges", "method": {"name": "r²SCAN, with Bader's analysis of the density", "program": "our DFT code", "known_error": "In our tests on over 100 crystals, our DFT code's and VASP's mean charges of an element differed by 0.01 e in the median, and by about 0.3 e at most, in perchlorates, where our DFT code's match a calculation with all the electrons."}, "notes": ["A Bader charge is not an oxidation state: in a salt it's usually smaller, and in an alloy it also counts how the atoms share the space.", "Our own script averages the atoms' charges, and gives any maximum of the density on a bond between two like atoms of a non-metal or metalloid to those atoms.", "Electrons between the atoms, as in an electride, count as an atom's unless the density has a maximum there.", "The values leave out spin–orbit coupling."], "structure": {"cell": {"a": 5.21, "c": 4.22}, "sites": [["Cu", "3j", 0.4977, 0.5023, 0], ["Cu", "3k", 0.827, 0.173, 0.5], ["Au", "1a", 0, 0, 0], ["Si", "1d", "1/3", "2/3", 0.5]], "relaxed_in": "r²SCAN", "starting_structure": "a calculated one from the Alexandria database"}, "values": {"mean_charges_e": {"Cu": 0.1, "Au": -0.58, "Si": -0.02}, "mean_basin_volumes_Å3": {"Cu": 11.2, "Au": 17.5, "Si": 14.4}}, "ground_state": {"method": "r²SCAN", "program": "our DFT code", "energy_above_hull_meV_per_atom": 40, "magnetic_order": "none"}, "run_times": {"this_property": ["Our DFT code, r²SCAN single point with Bader charges (8 atoms, 1,200 k-points): 46 s on 4 vCPUs (Intel Xeon)."]}}